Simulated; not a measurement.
{"material": "amorphous Bi₄₀Nb₁₉Te₄₁ oxide", "family": "optical oxide films and glasses", "design": {"base": "Te", "second": "Nb", "second_percent": 19, "third": "Bi", "third_percent": 40, "fourth": null, "fourth_percent": 0}, "nominal_atomic_percent": {"Bi": 13.82, "Nb": 6.56, "O": 65.46, "Te": 14.16}, "method": "The learned potential PET-MAD-S 1.6 cooled 6 melts of about 98 atoms (starting temperature 3400 to 4000 K) at 75 to 88 K/ps, with its pressure corrected to DFT's, to 45% of their starting temperature, and then to 300 K in a few ps. r²SCAN+rVV10 then relaxed each glass's atoms and volume at 0 K. Springs kept the hot anions from pairing. So fast a quench leaves more disorder than a real glass has, and the composition may really crystallise or unmix. VASP then calculated the cells in r²SCAN+rVV10 at one k-point, without spin. A cell counts as relaxed if no force is over 0.15 eV/Å. A learned potential proposes how the ions follow a strain or a field, and directions in which it slides are pinned. That can leave one cell's modulus a fifth too high. The moduli are Voigt's averages, an upper bound. Neighbours are counted within 1.32 times the cation's usual distance to its three nearest anions, and their means are over the cations. The mean bond length averages each kind of bond's median. The formation energy is from the elements' crystals and molecules, whose runs had their own cutoff and k-meshes, with no correction. The electrons' responses are plain r²SCAN's. ε∞ and the Born charges are from our DFT code, by perturbation theory on a 3×3×3 mesh, and the ions' part of κ from its r²SCAN+rVV10 forces at one k-point. For the charges and the ions' part, our DFT code first relaxed each cell's atoms and volume again, in r²SCAN+rVV10. ε∞, the other values and any relaxed structure shown are of the cells as VASP had relaxed them. The spectrum is VASP's, of independent electrons on a 2×2×2 mesh, with the empty bands raised by HSE06's shift. Tauc's line is fitted where α is 30,000 to 200,000 per cm, and no gap is given where it ends well below the cells' lowest transitions. The index is at 633 nm, from our DFT code's ε∞, with that spectrum's dispersion.", "check_against_measurements": {"summary": "Against measurements on dense films and bulk glasses of oxides and oxynitrides, this method's mean error, and its root-mean-square error in a change, were: density 1% low and 5% (45 cases); Young's modulus 18% low and 21% (29 cases); index 1% high and 3% (34 cases); dielectric constant κ 3% low and 37% (76 cases); Tauc gap 13% low and 23% (31 cases, and 1 with no value). Over amorphous materials of all sorts, they were 1% high and 2% for 50 bond lengths, and 1% high and 13% for 53 coordination numbers. No formation energy or thermal conductivity was compared. Those cases had ε∞, the Born charges and the forces from VASP, so the index and κ with our DFT code's haven't been compared with measurements.", "properties": {"density": {"bar": "met", "least_change_taken_as_resolved": "12%"}, "Young's modulus": {"bar": "missed, with an error in a change of 21% (23% among films), against a bar of 11% and 64% for predicting no change", "least_change_taken_as_resolved": "26%"}, "refractive index": {"bar": "missed, with an error in a change of 4.1% among films, against a bar of 3.5% and 19% for predicting no change", "least_change_taken_as_resolved": "7%"}, "dielectric constant κ": {"bar": "missed, with an error in a change of 37% (45% among films), against a bar of 15% and 90% for predicting no change", "least_change_taken_as_resolved": "57%"}, "Tauc gap": {"bar": "missed, with an error in a change of 23%, against a bar of 9% and 39% for predicting no change", "least_change_taken_as_resolved": "26%"}, "mean bond length": {"bar": "missed, with an error in a change of 2.7% among films, against a bar of 2% and 22% for predicting no change", "least_change_taken_as_resolved": "4%"}, "mean coordination number": {"bar": "missed, with an error in a change of 13% (15% among films), against a bar of 10% and 69% for predicting no change", "least_change_taken_as_resolved": "17%"}}}, "density_g_per_cm3": {"mean": 6.508, "standard_error": 0.038, "cells": 6}, "youngs_modulus_gpa": {"mean": 44.749, "standard_error": 2.02, "cells": 6}, "refractive_index": {"mean": 2.257, "standard_error": 0.013, "cells": 4}, "static_dielectric_constant": {"mean": 26.482, "standard_error": 2.736, "cells": 4}, "tauc_gap_ev": {"mean": 3.545, "standard_error": 0.079, "cells": 4}, "mean_coordination": {"mean": 5.034, "standard_error": 0.047, "cells": 6}, "mean_bond_length_angstrom": {"mean": 2.141, "standard_error": 0.005, "cells": 6}, "formation_energy_ev_per_atom": {"mean": -1.609, "standard_error": 0.009, "cells": 6}, "reuss_lower_bound_on_youngs_modulus_gpa": 30.374, "neighbours": {"Bi": {"O": {"number": 5.951, "median_distance_angstrom": 2.352}}, "Nb": {"O": {"number": 5.923, "median_distance_angstrom": 2.003}}, "O": {"Bi": {"number": 1.245, "median_distance_angstrom": 2.352}, "Nb": {"number": 0.597, "median_distance_angstrom": 2.003}, "Te": {"number": 0.811, "median_distance_angstrom": 1.918}}, "Te": {"O": {"number": 3.738, "median_distance_angstrom": 1.918}}}, "spectrum": {"note": "Near and below the gap it includes the defect states that so fast a quench leaves.", "photon_energy_ev": [2.5, 3.0, 3.5, 4.0, 4.5, 5.0, 5.5, 6.0, 6.5], "epsilon_2": [0.0, 0.0, 0.013, 0.529, 1.945, 3.748, 4.991, 6.053, 6.415]}, "notes_on_the_results": {"remarks": ["HSE06's highest filled and lowest empty levels at Γ, which may be a defect's, lie 3.77, 3.34, 3.71, 3.70 eV apart in the cells. It puts the six levels on each side of the gap 0.83 eV further apart, on average, than r²SCAN does.", "Tauc's line is fitted to the cells' mean r²SCAN spectrum of independent electrons, raised by that much, where α is 30,000 to 200,000 cm⁻¹. α first reaches 10,000 cm⁻¹ at 3.70 eV and 100,000 cm⁻¹ at 4.30 eV.", "The cells' own indices are 2.227, 2.278, 2.282, 2.242, and those cells' mean density is 6.525 g/cm³."]}, "run_times": ["r²SCAN response to a field in our DFT code, 8 runs (98 to 99 atoms): 34 to 46 s each on one H100.", "r²SCAN+rVV10 relaxation in our DFT code, 4 runs (98 to 99 atoms): 90 to 225 s each on 8 vCPUs (AMD EPYC, Intel Xeon).", "r²SCAN+rVV10 force constants in our DFT code, along moves proposed by the learned potential PET-MAD-S 1.6, 4 runs (98 to 99 atoms): 184 to 285 s each on 8 vCPUs (AMD EPYC)."]}